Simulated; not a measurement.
{"formula": "Sc3PdSi2", "space_group": "Pnma", "property": "relaxed structure and formation energy", "method": {"name": "r²SCAN", "program": "dft", "known_error": "On alloys and other crystals with few anions or none in our tests, it missed measured formation enthalpies by 0.05 eV per atom and volumes by 1.5% on average. Its competing phases and elements may have used any of our builds. Put on one zero, their energies agreed within 0.13 meV per atom in nine of ten, but about one magnetic run in fifty ended in another state."}, "notes": ["A learned potential took the relaxation's first steps, and DFT finished it. No distortion of lower symmetry was looked for, except any that an order of spins or orbitals brings, so the crystal may be unstable against one.", "The hull is built from a list of measured and predicted phases of these elements, in the same method. Most of those were relaxed by a learned potential and then loosely by DFT, which in a few left the potential's cell as it was.", "In our tests the cohesive energies of 22 transition metals missed by 0.4 eV per atom on average, and a compound carries its elements' errors in proportion.", "The states at the Fermi level are averaged over about 0.1 eV.", "A label such as Sc1 counts that element's sites, in the structure's order.", "The formation energy is relative to hcp Sc (ferromagnetic in r²SCAN, unlike the real metal; the moments lower that metal by about 40 meV per Sc atom), fcc Pd (ferromagnetic in r²SCAN, unlike the real metal; the moments lower that metal by about 10 meV per Pd atom) and diamond Si.", "Our list of phases has no other structure of this formula, so none was compared."], "caution": "Some of these results are doubtful; see the notes after them.", "values": {"formation_energy_eV_per_atom": -0.834, "energy_above_hull_meV_per_atom": 66, "cohesive_energy_eV_per_atom": 5.09, "band_gap_eV": 0.0, "states_at_fermi_level_per_eV_per_atom": 0.48, "unenhanced_sommerfeld_coefficient_mJ_per_K2_per_mol_of_atoms": 1.13, "density_g_per_cm3": 4.34, "volume_Å3_per_atom": 18.98, "magnetic_order": "ferromagnetic", "kind_of_order_is_decided_in_this_method": false, "net_moment_μB_per_formula_unit": 0.46, "dimensions_of_bonding": 3, "is_polar": false, "nearest_neighbours_Å": {"Pd–Si": 2.48, "Sc–Pd": 2.71, "Sc–Si": 2.74}, "neighbours": {"Sc1": "1 Pd at 2.71 Å, 5 Si (2 at 2.78, 2 at 2.85 and 1 at 2.91 Å) and 9 Sc at 3.44 to 3.76 Å", "Sc2": "5 Si at 2.74 to 3.22 Å, 2 Pd at 2.76 Å and 8 Sc at 3.14 to 3.76 Å", "Sc3": "5 Si (2 at 2.82, 2 at 2.92 and 1 at 2.95 Å), 3 Pd (1 at 2.82 and 2 at 2.85 Å) and 4 Sc (1 at 3.14, 2 at 3.33 and 1 at 3.51 Å)", "Pd": "3 Si (1 at 2.48 and 2 at 2.49 Å) and 6 Sc at 2.71 to 2.85 Å", "Si1": "1 Pd at 2.48 Å and 8 Sc at 2.78 to 3.22 Å", "Si2": "2 Pd at 2.49 Å and 7 Sc at 2.74 to 2.97 Å"}, "shortest_distances_of_other_pairs_Å": {"Si–Si": 3.64}, "lowest_mixture_of_other_formulas": [{"formula": "Sc3PdSi3", "space_group": "Pnma", "share_of_atoms": 0.518, "formation_energy_eV_per_atom": -0.949, "structure_is_by_analogy": true}, {"formula": "Sc5Si3", "space_group": "P6_3/mcm", "share_of_atoms": 0.296, "formation_energy_eV_per_atom": -0.81, "structure_is_from": "the Materials Project"}, {"formula": "ScPd", "space_group": "Pm-3m", "share_of_atoms": 0.185, "formation_energy_eV_per_atom": -0.908, "structure_is_from": "the Materials Project"}], "energy_above_that_mixture_meV_per_atom": 66}, "structure": {"cell": {"a": 10.835, "b": 4.099, "c": 10.257}, "sites": [["Sc", "4c", 0.0501, 0.25, 0.1237], ["Sc", "4c", 0.2175, 0.25, 0.8081], ["Sc", "4c", 0.3695, 0.25, 0.0687], ["Pd", "4c", 0.1245, 0.25, 0.3758], ["Si", "4c", 0.314, 0.25, 0.5108], ["Si", "4c", 0.4919, 0.25, 0.8121]], "relaxed_in": "r²SCAN", "before_relaxation": {"source": "a calculated one from the Alexandria database", "space_group": "Pnma", "cell": {"a": 10.834, "b": 4.146, "c": 10.102}, "sites": [["Sc", "4c", 0.0472, 0.25, 0.125], ["Sc", "4c", 0.2156, 0.25, 0.8126], ["Sc", "4c", 0.3646, 0.25, 0.0754], ["Pd", "4c", 0.1235, 0.25, 0.3815], ["Si", "4c", 0.3161, 0.25, 0.5162], ["Si", "4c", 0.4921, 0.25, 0.8148]]}}, "notes_on_the_results": {"notes": ["The magnetic order is undecided, since the lowest states are too close to rank with confidence. DFT often gives a metal weak moments that the real one lacks, so this one's may not be real."]}, "run_times": {"relaxation_and_ground_state": ["The learned potential PET-MAD, first guess at the structure, which DFT may not use (24 atoms): 15 s on 4 vCPUs (Intel Xeon).", "r²SCAN single point (24 atoms, 24 k-points, spin-polarised): 52 s on 4 vCPUs (Intel Xeon).", "r²SCAN single point, 14 runs: from 13 s (24 atoms, 84 k-points, light settings) to 2.4 min (48 atoms, 54 k-points, spin-polarised, light settings) on 16 vCPUs (Intel Xeon), summing to 12 min.", "r²SCAN relaxation, 2 runs (24 atoms): 28 s (90 k-points, 6 steps) and 97 s (84 k-points, spin-polarised, 5 steps) on 16 vCPUs (Intel Xeon).", "r²SCAN single point with band energies (24 atoms, 216 k-points, bands at 117 k-points, spin-polarised): 71 s on 16 vCPUs (AMD EPYC).", "Together these used 4.1 vCPU-hours."]}}